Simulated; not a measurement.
{"formula": "Cs2PoBr6", "space_group": "Fm-3m", "property": "orbital make-up of the electronic states", "method": {"name": "r²SCAN+rVV10, with Löwdin's projections of the states", "program": "our DFT code", "known_error": "In our tests on 61 crystals, our DFT code and VASP agreed within 0.05 eV on a centre and 1 point on a share nine times in ten, but another choice of orbitals often changes a share by 10 to 60% of itself, and typically moves a centre by 0.1 eV, or by 0.3 for an early metal's d and 0.7 for a metal's p."}, "notes": ["Our DFT code projects the states on free atoms' orbitals, made orthogonal by Löwdin's method, and our own script averages over energy, so counts and shares are approximate.", "A shell's centre is the mean energy of the middle 80% of its filled states, over all its element's atoms, and its marks are the means around their 10% and 90% points. Its count includes its share of the bonds, so a formally empty shell has one too.", "Energies are from the valence-band top, and states are counted down to −17 eV. A shell may have gaps between its marks, so its centre is a mean and needn't be a level. Weight in a distant band can pull a mark far out, and the centre too.", "The shares of the highest filled and the lowest empty state are means over any states that are degenerate with them. Those within 0.3 eV can differ, since a flatter band nearby can outweigh that state.", "The rest of the states lies in shells that aren't named, such as most elements' outer s, or in no orbital, as between the atoms. Most metals' empty p shells aren't projected on, so their neighbours' counts and shares take in part of that weight.", "The empty d shell of Cs isn't projected on, so the other atoms' shares take in part of that weight.", "These states are calculated without spin–orbit coupling, which would split Br 4p, Cs 5p and Po 6p.", "The remaining notes are on the crystal's structure and ground state.", "Nearly all the compounds of Po from which the hull is built are copies of like elements' compounds, so a missing competing phase is likelier than usual.", "Without spin–orbit coupling, the gap in r²SCAN+rVV10 of a compound of Pb, Bi or Po can be far wider than the real one, as it is in PbTe and Bi₂Te₃.", "With spin–orbit coupling a gap in r²SCAN+rVV10 is usually too narrow, so it needn't be nearer the real one than the gap without."], "values": {"filled_shells": {"Cs 5p": {"electrons_per_atom": 6.0, "centre_eV": -6.58, "lower_mark_eV": -6.6, "upper_mark_eV": -6.5}, "Po 6p": {"electrons_per_atom": 2.7, "centre_eV": null, "lower_mark_eV": null, "upper_mark_eV": -3.5}, "Br 4p": {"electrons_per_atom": 5.5, "centre_eV": -1.2, "lower_mark_eV": -3.1, "upper_mark_eV": -0.4}}, "shares_within_0.3_eV_of_the_valence_band_top_percent": {"Br 4p": 93, "the rest": 7}, "shares_within_0.3_eV_of_the_conduction_band_bottom_percent": {"Po 6p": 54, "Br 4p": 37, "the rest": 9}, "shares_of_the_highest_filled_state_percent": {"Br 4p": 89, "the rest": 11}, "shares_of_the_lowest_empty_state_percent": {"Po 6p": 56, "Br 4p": 35, "the rest": 9}}, "structure": {"cell": {"a": 10.953}, "sites": [["Cs", "8c", 0.25, 0.25, 0.25], ["Po", "4a", 0, 0, 0], ["Br", "24e", 0.2526, 0, 0]], "relaxed_in": "r²SCAN+rVV10", "starting_structure": "a calculated one from the Materials Cloud three-dimensional crystals database, as copied in the data set Massive Atomic Diversity"}, "ground_state": {"method": "r²SCAN+rVV10", "program": "our DFT code", "energy_above_hull_meV_per_atom": 0, "magnetic_order": "none"}, "notes_on_the_results": {"notes": ["Part of Po 6p lies far down, among the s bands, which pull its lower mark down to −11.7 eV, and can pull its centre too, which comes out at −4.37 eV, so neither is given as a value.", "The highest energy at which Cs 5p holds most of the states is −6.50 eV, and the next band begins 2.30 eV above that."]}, "run_times": {"this_property": ["Our DFT code, r²SCAN+rVV10 single point with density of states (9 atoms, 4×4×4 k-mesh, 9×9×9 k-mesh for the density of states): 14 s on 16 vCPUs (AMD EPYC)."]}}